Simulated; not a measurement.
{"formula": "Ca2Cu2Ga3", "space_group": "C2/m", "property": "relaxed structure and formation energy", "method": {"name": "r²SCAN", "program": "dft", "known_error": "On alloys and other crystals with few anions or none in our tests, it missed measured formation enthalpies by 0.05 eV per atom and volumes by 1.5% on average. Its competing phases and elements may have used any of our builds. Put on one zero, their energies agreed within 0.13 meV per atom in nine of ten, but about one magnetic run in fifty ended in another state."}, "notes": ["A learned potential took the relaxation's first steps, and DFT finished it. No distortion of lower symmetry was looked for, except any that an order of spins or orbitals brings, so the crystal may be unstable against one.", "The hull is built from a list of measured and predicted phases of these elements, in the same method. Most of those were relaxed by a learned potential and then loosely by DFT, which in a few left the potential's cell as it was.", "In our tests the cohesive energies of 22 transition metals missed by 0.4 eV per atom on average, and a compound carries its elements' errors in proportion.", "The states at the Fermi level are averaged over about 0.1 eV.", "A label such as Ga1 counts that element's sites, in the structure's order.", "The formation energy is relative to fcc Ca, fcc Cu and α-Ga.", "Our list of phases has no other structure of this formula, so none was compared."], "values": {"formation_energy_eV_per_atom": -0.371, "energy_above_hull_meV_per_atom": 61, "cohesive_energy_eV_per_atom": 3.3, "band_gap_eV": 0.0, "states_at_fermi_level_per_eV_per_atom": 0.36, "unenhanced_sommerfeld_coefficient_mJ_per_K2_per_mol_of_atoms": 0.84, "density_g_per_cm3": 5.19, "volume_Å3_per_atom": 19.04, "magnetic_order": "none", "dimensions_of_bonding": 3, "is_polar": false, "nearest_neighbours_Å": {"Cu–Ga": 2.46, "Ca–Cu": 2.94}, "neighbours": {"Ca": "4 Cu (1 at 2.94, 2 at 3.15 and 1 at 3.17 Å), 8 Ga at 3.12 to 3.41 Å and 3 Ca (1 at 3.41 and 2 at 3.58 Å)", "Cu": "5 Ga (2 at 2.46, 1 at 2.48 and 2 at 2.62 Å), 1 Cu at 2.73 Å and 4 Ca (1 at 2.94, 2 at 3.15 and 1 at 3.17 Å)", "Ga1": "4 Cu at 2.46 Å, 2 Ga at 2.70 Å and 6 Ca (2 at 3.31 and 4 at 3.41 Å) [icosahedron]", "Ga2": "3 Cu (1 at 2.48 and 2 at 2.62 Å), 3 Ga (1 at 2.70 and 2 at 2.84 Å) and 5 Ca (2 at 3.12, 2 at 3.28 and 1 at 3.33 Å)"}, "lowest_mixture_of_other_formulas": [{"formula": "CaGa2", "space_group": "P6_3/mmc", "share_of_atoms": 0.429, "formation_energy_eV_per_atom": -0.601, "structure_is_from": "the Materials Project"}, {"formula": "CaCu5", "space_group": "P6/mmm", "share_of_atoms": 0.286, "formation_energy_eV_per_atom": -0.115, "structure_is_from": "the Materials Project"}, {"formula": "Ca2CuGa3", "space_group": "Cm", "share_of_atoms": 0.286, "formation_energy_eV_per_atom": -0.496, "structure_is_from": "Alexandria"}], "energy_above_that_mixture_meV_per_atom": 61}, "structure": {"cell": {"a": 10.617, "b": 4.094, "c": 7.146, "beta": 120.89}, "sites": [["Ca", "4i", 0.3615, 0, 0.2336], ["Cu", "4i", 0.3742, 0, 0.8], ["Ga", "2a", 0, 0, 0], ["Ga", "4i", 0.1433, 0, 0.4407]], "relaxed_in": "r²SCAN", "before_relaxation": {"source": "a calculated one from the Alexandria database", "space_group": "C2/m", "cell": {"a": 10.683, "b": 4.132, "c": 7.2, "beta": 120.11}, "sites": [["Ca", "4i", 0.3601, 0, 0.2308], ["Cu", "4i", 0.3718, 0, 0.7971], ["Ga", "2a", 0, 0, 0], ["Ga", "4i", 0.1384, 0, 0.4416]]}}, "notes_on_the_results": {"notes": ["No lower state came from starting with parallel or opposed spins."]}, "run_times": {"relaxation_and_ground_state": ["The learned potential PET-MAD, first guess at the structure, which DFT may not use (7 atoms): 10 s on 4 vCPUs (Intel Xeon).", "r²SCAN single point, 7 runs (7 atoms): from 10 s (240 k-points, light settings) to 32 s (240 k-points, spin-polarised, light settings) on 4 vCPUs, summing to 1.9 min.", "r²SCAN single point, 5 runs: from 8 s (7 atoms, 672 k-points) to 19 s (14 atoms, 120 k-points, spin-polarised, light settings) on 16 vCPUs (AMD EPYC), summing to 70 s.", "r²SCAN relaxation (7 atoms, 288 k-points, 6 steps): 12 s on 16 vCPUs (AMD EPYC).", "r²SCAN single point with band energies (7 atoms, 360 k-points, bands at 418 k-points): 14 s on 16 vCPUs (AMD EPYC).", "Together these used 34 vCPU-minutes."]}}